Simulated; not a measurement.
{"formula": "Ba6Te3SeS2", "space_group": "C2/m", "property": "refractive index and optical absorption", "method": {"name": "r²SCAN+rVV10 by independent particles, moved to HSE06's gap, without excitons, local fields, phonons or spin–orbit coupling", "program": "dft", "known_error": "In our tests on 54 crystals with direct gaps over 1.2 eV, it missed the refractive index measured below the gap by 3% on average, while Abbe numbers were about a quarter too high, and absorption near the edge was often only half the measured."}, "notes": ["If p, d or f levels of Te form a band edge, spin–orbit coupling mixes them, which can shrink the spread between polarisations.", "The onsets share the error of HSE06's gap. In our tests on 150 semiconductors to which it gave 1 to 4 eV, HSE06 missed the measured gap by 0.3 eV on average, and was up to about 1 eV too narrow in ionic ones.", "Coordinates of k are in the reciprocal axes of the conventional cell.", "The remaining notes are on the crystal's structure and ground state.", "The gap in r²SCAN+rVV10 is typically 20 to 30% too narrow, by our tests.", "With spin–orbit coupling a gap in r²SCAN+rVV10 is usually too narrow, so it needn't be nearer the real one than the gap without."], "caution": "Some of these results are doubtful; see the notes after them.", "values": {"refractive_index_at_long_wavelengths": 2.25, "electronic_permittivity": 5.08, "refractive_index_at_589_nm": 2.42, "birefringence_at_long_wavelengths": 0.009, "birefringence_at_589_nm": 0.003, "abbe_number": null, "onset_of_direct_absorption_at_1_per_μm_eV": 2.72, "onset_above_band_gap_eV": 0.37, "onset_of_direct_absorption_at_10_per_μm_eV": 3.01, "direct_absorption_at_589_nm_per_μm": 0, "efficiency_of_an_ideal_solar_cell_0.5_μm_thick_by_direct_absorption_percent": 7.0}, "structure": {"cell": {"a": 8.233, "b": 14.259, "c": 8.277, "beta": 109.37}, "sites": [["Ba", "4i", 0.2376, 0, 0.729], ["Ba", "8j", 0.246, 0.3306, 0.73], ["Te", "2a", 0, 0, 0], ["Te", "4g", 0, 0.3351, 0], ["Se", "2d", 0, 0.5, 0.5], ["S", "4h", 0, 0.167, 0.5]], "relaxed_in": "r²SCAN+rVV10", "starting_structure": "a calculated one from the Alexandria database"}, "ground_state": {"method": "r²SCAN+rVV10", "program": "dft", "energy_above_hull_meV_per_atom": 26, "magnetic_order": "none"}, "notes_on_the_results": {"notes": ["Every transition is moved up by 0.48 eV, which makes the least direct gap 2.71 eV, as in HSE06. The band gap in HSE06 is 2.35 eV, and without phonons nothing is absorbed between the two.", "The transition across r²SCAN+rVV10's least direct gap, at the zone-boundary point k = (0, 1, 0), is allowed: its Kane energy 2|p|²/m is 1.31 eV, as a mean over polarisations.", "Some polarisation reaches 1 per μm at 2.71 eV, and at 2.88 eV all of them do, a spread of 0.16 eV. The first polarisation lies along b and the last perpendicular to the ab plane, 90° apart.", "Up to 10 eV, the mean ε₂, smoothed, has a peak of 7.6 at 6.8 eV.", "The mean index rises by 0.1929 from 656 to 486 nm, for an Abbe number of 7.4, which doesn't count, since the crystal absorbs at or near those wavelengths.", "Sunlight (AM1.5G) offers 8.2 mA/cm² above the band gap of 2.35 eV, of which a film 500 nm thick on a mirror, with no reflection at its front, absorbs 3.8 by direct transitions. With only the radiative loss of a perfect absorber with that gap, a film's efficiency would be 7.0%. With so indirect a gap a real film also absorbs with a phonon's help, as silicon does, and could be far more efficient.", "Spin–orbit coupling, which is left out, narrows the least direct gap by 0.16 eV, and may move the onsets by as much."]}, "run_times": {"this_property": ["HSE06 single point with band energies (12 atoms, 3×3×3 k-mesh, bands at 5 k-points): 93 s on 16 vCPUs (AMD EPYC).", "r²SCAN+rVV10 single point with independent-particle optics, 2 runs (12 atoms, 36 k-points): 55 s (1 k-point for the optics, 56 empty bands) and 24 min (107 empty bands) on 4 vCPUs (AMD EPYC).", "Together these used 2.1 vCPU-hours."]}}